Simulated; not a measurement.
{"formula": "C2H8Br3CuNO", "space_group": "P-1", "property": "phonon spectrum", "method": {"name": "harmonic phonons by finite displacements in r²SCAN+rVV10", "program": "The DFT code for the forces and phonopy 4.13 for the interpolation, with our own scripts for the force constants and sums", "known_error": "In our tests of r²SCAN on magnetic insulators, mostly with a U, the highest optical frequency at Γ, without any longitudinal shift, was typically 1% from the measured one and at worst 35% (17 crystals), and the entropy, which lacks the spins' part, up to 22% too low (4)."}, "notes": ["The force constants are from frozen waves at 8 distinct wavevectors, on a superlattice that is at least 12 Å across.", "The LO–TO splitting is from Born charges and ε∞ found by perturbation theory with PBEsol+U, on the crystal as relaxed in PBEsol+U, with a U of 7 eV on Cu, so the longitudinal modes and the highest frequency are less sure than the rest.", "The optical frequencies at Γ are without the shift of the longitudinal modes.", "The sums over the modes are given whether or not the crystal survives to each temperature, and leave out anharmonicity, thermal expansion and the spins' part.", "An instability between the calculated wavevectors could be missed, as could a weak one to a uniform strain.", "The Debye temperature is that of a Debye spectrum with the same mean frequency, and can lie far from the usual one, which rests on the sound waves.", "The dispersion's lines are in the reciprocal axes of the conventional cell, and run from Γ up to the wave that doubles the primitive cell. A point with * is interpolated, which is least sure for the lowest branches, and can make a real mode imaginary. At ζ = 0 the longitudinal modes have their shift for that direction. Only the lowest and the highest modes are listed, and … stands for the rest.", "Wavevectors q are in the reciprocal axes of the conventional cell.", "The remaining notes are on the crystal's structure and ground state.", "r²SCAN binds monovalent Cu in halides too weakly against divalent Cu and the metal, by 0.3 to 0.5 eV for each Cu atom in our tests against measurement. So it makes the real CuCl, CuBr and CuI unstable, and halides with less Cu too stable.", "Without a U, the gap in r²SCAN+rVV10 of a compound with moments on an open d shell can be several times too narrow.", "r²SCAN+rVV10 can choose the wrong magnetic order, or give one to a crystal that really has none."], "caution": "Some of these results are doubtful; see the notes after them.", "structure": {"cell": {"a": 6.387, "b": 8.044, "c": 8.728, "alpha": 67.7, "beta": 79.31, "gamma": 78.27}, "sites": [["N", "2i", 0.2257, 0.2517, 0.4934], ["H", "2i", 0.0557, 0.3572, 0.2072], ["H", "2i", 0.1072, 0.3211, 0.5538], ["H", "2i", 0.1337, 0.3703, 0.7833], ["H", "2i", 0.1648, 0.1483, 0.4828], ["H", "2i", 0.2086, 0.5367, 0.0912], ["H", "2i", 0.3487, 0.1929, 0.5674], ["H", "2i", 0.3808, 0.4761, 0.3472], ["H", "2i", 0.4383, 0.2926, 0.2724], ["Cu", "2i", 0.239, 0.9283, 0.1096], ["C", "2i", 0.1361, 0.4609, 0.216], ["C", "2i", 0.3117, 0.3739, 0.3271], ["O", "2i", 0.0144, 0.4202, 0.7158], ["Br", "2i", 0.1282, 0.9114, 0.8604], ["Br", "2i", 0.2789, 0.874, 0.3949], ["Br", "2i", 0.4185, 0.2493, 0.9419]], "relaxed_in": "r²SCAN+rVV10", "starting_structure": "a calculated one from the Materials Project"}, "values": {"has_imaginary_modes": null, "highest_frequency_cm-1": 3533, "optical_frequencies_at_gamma_cm-1": [36, 46, 46, 51, 54, 64, 64, 75, 79, 82, 89, 93, 99, 101, 102, 105, 112, 113, 115, 118, 121, 132, 151, 154, 161, 166, 173, 180, 182, 213, 215, 221, 223, 228, 243, 318, 358, 370, 378, 488, 496, 506, 526, 835, 838, 879, 879, 965, 966, 1000, 1011, 1070, 1072, 1128, 1130, 1176, 1178, 1283, 1287, 1305, 1308, 1354, 1356, 1391, 1395, 1458, 1460, 1466, 1466, 1492, 1494, 1503, 1511, 1597, 1612, 1660, 1663, 2996, 2997, 3057, 3058, 3070, 3071, 3129, 3129, 3223, 3229, 3253, 3255, 3336, 3336, 3512, 3514], "highest_longitudinal_frequency_at_gamma_cm-1": 3533, "frequencies_at_zone_boundary_cm-1": {"q = (0, 1/2, 1/2)": [18, 27, 29, 30, 44, 46, 50, 54, 60, 66, 71, 79, 80, 88, 91, 99, 100, 104, 105, 107, 110, 119, 119, 121, 132, 152, 157, 161, 168, 171, 179, 184, 215, 216, 221, 224, 240, 245, 320, 356, 372, 376, 489, 499, 505, 529, 836, 838, 878, 880, 964, 970, 1002, 1013, 1071, 1073, 1128, 1130, 1175, 1178, 1284, 1287, 1305, 1308, 1356, 1357, 1391, 1395, 1459, 1459, 1466, 1466, 1492, 1494, 1504, 1511, 1601, 1610, 1659, 1664, 2997, 2997, 3058, 3058, 3070, 3070, 3129, 3129, 3223, 3230, 3255, 3256, 3336, 3341, 3511, 3516], "q = (0, 1/2, 0)": [26, 31, 38, 46, 49, 51, 51, 57, 63, 65, 69, 72, 80, 81, 94, 95, 96, 102, 102, 109, 117, 118, 120, 121, 131, 149, 158, 163, 167, 172, 181, 189, 213, 215, 222, 223, 235, 244, 318, 357, 372, 376, 492, 499, 507, 528, 836, 838, 878, 879, 965, 968, 1000, 1016, 1072, 1072, 1128, 1130, 1175, 1178, 1282, 1288, 1304, 1308, 1354, 1359, 1392, 1395, 1458, 1459, 1466, 1466, 1491, 1494, 1505, 1511, 1601, 1608, 1660, 1664, 2997, 2997, 3057, 3058, 3070, 3071, 3129, 3129, 3223, 3228, 3255, 3256, 3337, 3339, 3513, 3519], "q = (1/2, 1/2, 0)": [27, 34, 45, 45, 46, 48, 60, 65, 67, 68, 73, 78, 81, 88, 90, 94, 97, 104, 108, 110, 115, 117, 126, 127, 127, 145, 158, 160, 166, 173, 181, 183, 213, 215, 222, 224, 229, 245, 317, 358, 374, 380, 487, 494, 512, 529, 834, 838, 879, 879, 965, 966, 1004, 1011, 1071, 1072, 1127, 1132, 1176, 1177, 1282, 1286, 1306, 1310, 1354, 1356, 1391, 1395, 1458, 1459, 1466, 1467, 1492, 1496, 1507, 1516, 1597, 1601, 1659, 1663, 2996, 2997, 3058, 3058, 3070, 3071, 3129, 3129, 3225, 3232, 3255, 3258, 3335, 3342, 3516, 3516], "q = (1/2, 0, 1/2)": [27, 34, 41, 47, 47, 50, 57, 67, 68, 70, 72, 78, 81, 86, 91, 94, 99, 108, 109, 111, 115, 115, 123, 127, 129, 147, 154, 154, 166, 168, 180, 185, 213, 217, 224, 228, 236, 239, 321, 359, 372, 376, 487, 490, 510, 531, 835, 837, 878, 880, 962, 968, 1001, 1013, 1070, 1073, 1128, 1130, 1176, 1177, 1282, 1286, 1305, 1309, 1352, 1357, 1390, 1395, 1459, 1460, 1466, 1467, 1491, 1495, 1512, 1513, 1594, 1605, 1659, 1663, 2996, 2997, 3057, 3058, 3070, 3070, 3129, 3129, 3226, 3231, 3254, 3260, 3333, 3341, 3513, 3520], "q = (0, 0, 1/2)": [29, 31, 34, 36, 41, 51, 54, 59, 66, 66, 70, 78, 79, 86, 93, 95, 99, 100, 104, 105, 114, 118, 120, 123, 132, 151, 158, 161, 167, 168, 180, 181, 215, 216, 225, 225, 235, 243, 318, 358, 370, 381, 493, 493, 508, 527, 835, 838, 878, 880, 965, 968, 1001, 1010, 1072, 1072, 1129, 1129, 1176, 1178, 1283, 1287, 1305, 1308, 1354, 1356, 1391, 1395, 1458, 1460, 1466, 1466, 1491, 1494, 1507, 1512, 1597, 1613, 1661, 1663, 2996, 2997, 3058, 3058, 3070, 3070, 3129, 3129, 3223, 3235, 3253, 3255, 3336, 3338, 3513, 3515], "q = (1/2, 0, 0)": [32, 40, 46, 46, 49, 50, 54, 58, 61, 68, 69, 77, 85, 90, 93, 98, 100, 103, 106, 108, 112, 115, 126, 128, 130, 146, 153, 159, 169, 169, 182, 184, 213, 215, 223, 224, 234, 242, 321, 360, 372, 376, 485, 491, 511, 530, 835, 837, 879, 879, 963, 966, 1001, 1013, 1071, 1073, 1127, 1131, 1176, 1177, 1283, 1287, 1306, 1309, 1353, 1356, 1391, 1395, 1459, 1459, 1466, 1467, 1492, 1497, 1509, 1513, 1595, 1605, 1659, 1663, 2996, 2997, 3058, 3058, 3070, 3071, 3129, 3129, 3226, 3230, 3254, 3262, 3333, 3342, 3516, 3518], "q = (1/2, 1/2, 1/2)": [36, 36, 42, 46, 50, 52, 52, 57, 63, 66, 73, 77, 81, 82, 94, 99, 102, 103, 105, 105, 114, 119, 124, 124, 131, 145, 158, 159, 166, 171, 180, 183, 214, 215, 222, 227, 231, 245, 318, 357, 374, 380, 487, 493, 510, 530, 834, 839, 878, 880, 963, 967, 1004, 1011, 1070, 1072, 1128, 1130, 1176, 1178, 1283, 1286, 1306, 1311, 1352, 1357, 1390, 1395, 1459, 1459, 1466, 1467, 1492, 1495, 1505, 1518, 1597, 1601, 1659, 1662, 2996, 2997, 3057, 3058, 3070, 3070, 3129, 3129, 3225, 3232, 3254, 3258, 3335, 3341, 3513, 3520]}, "dispersion_cm-1": {"(ζ, 0, 0)": {"ζ = 0": [0, 0, 0, 36, 46, 49, 52, 54, 64, 64, 75, 79, 82, 89, 96, 99, 101, "…", 3261, 3336, 3337, 3514, 3527], "ζ = 1/4*": [20, 26, 35, 45, 47, 53, 54, 57, 60, 68, 73, 77, 79, 88, 94, "…", 3262, 3334, 3340, 3514, 3524], "ζ = 1/2": [32, 40, 46, 46, 49, 50, 54, 58, 61, 68, 69, 77, 85, 90, 93, "…", 3262, 3333, 3342, 3516, 3518]}, "(0, ζ, 0)": {"ζ = 0": [0, 0, 0, 36, 46, 46, 51, 54, 64, 65, 75, 80, 82, 89, 94, 99, 101, "…", 3257, 3336, 3339, 3514, 3522], "ζ = 1/4*": [18, 20, 26, 42, 47, 49, 51, 55, 61, 67, 74, 75, 84, 84, 91, "…", 3257, 3336, 3339, 3513, 3521], "ζ = 1/2": [26, 31, 38, 46, 49, 51, 51, 57, 63, 65, 69, 72, 80, 81, 94, "…", 3256, 3337, 3339, 3513, 3519]}, "(0, 0, ζ)": {"ζ = 0": [0, 0, 0, 36, 46, 47, 52, 54, 64, 64, 75, 80, 82, 89, 95, 100, 101, "…", 3255, 3336, 3339, 3514, 3515], "ζ = 1/4*": [17, 20, 25, 38, 45, 49, 53, 58, 59, 68, 75, 76, 82, 88, 94, "…", 3255, 3336, 3338, 3514, 3515], "ζ = 1/2": [29, 31, 34, 36, 41, 51, 55, 59, 66, 67, 70, 78, 79, 86, 93, "…", 3255, 3336, 3338, 3513, 3515]}}, "density_of_states": {"bin_width_cm-1": 200, "percent_of_modes": [33, 10, 4, 0, 6, 8, 8, 9, 3, 0, 0, 0, 0, 0, 2, 6, 6, 2]}, "mean_frequency_cm-1": 1066, "mean_frequency_by_element_cm-1": {"N": 709, "H": 1730, "Cu": 143, "C": 821, "O": 425, "Br": 101}, "debye_temperature_of_the_mean_frequency_K": 2045, "widest_gap_cm-1": 1332, "branch_groups": [{"branches": 25, "range_cm-1": [0, 137], "kinetic_energy_percent": {"Br": 57, "Cu": 13, "C": 11}}, {"branches": 7, "range_cm-1": [145, 189], "kinetic_energy_percent": {"Br": 35, "N": 21, "H": 17, "C": 15, "O": 11}}, {"branches": 6, "range_cm-1": [213, 247], "kinetic_energy_percent": {"Cu": 45, "Br": 22, "N": 12}}, {"branches": 1, "range_cm-1": [317, 321], "kinetic_energy_percent": {"H": 66, "N": 16, "O": 10}}, {"branches": 1, "range_cm-1": [356, 361], "kinetic_energy_percent": {"H": 71, "C": 16}}, {"branches": 2, "range_cm-1": [370, 387], "kinetic_energy_percent": {"H": 61, "O": 15, "N": 13, "C": 11}}, {"branches": 3, "range_cm-1": [485, 512], "kinetic_energy_percent": {"H": 76, "C": 13}}, {"branches": 1, "range_cm-1": [526, 531], "kinetic_energy_percent": {"H": 48, "C": 29, "O": 18}}, {"branches": 2, "range_cm-1": [834, 839], "kinetic_energy_percent": {"H": 61, "C": 24, "O": 14}}, {"branches": 2, "range_cm-1": [878, 880], "kinetic_energy_percent": {"C": 40, "H": 36, "N": 24}}, {"branches": 2, "range_cm-1": [962, 970], "kinetic_energy_percent": {"H": 75, "C": 18}}, {"branches": 1, "range_cm-1": [1000, 1004], "kinetic_energy_percent": {"H": 43, "C": 31, "O": 17}}, {"branches": 1, "range_cm-1": [1010, 1017], "kinetic_energy_percent": {"H": 44, "C": 30, "O": 15, "N": 10}}, {"branches": 2, "range_cm-1": [1070, 1074], "kinetic_energy_percent": {"C": 52, "H": 26, "N": 11, "O": 11}}, {"branches": 2, "range_cm-1": [1127, 1132], "kinetic_energy_percent": {"H": 63, "C": 27}}, {"branches": 2, "range_cm-1": [1175, 1178], "kinetic_energy_percent": {"H": 64, "C": 28}}, {"branches": 2, "range_cm-1": [1282, 1288], "kinetic_energy_percent": {"H": 87}}, {"branches": 2, "range_cm-1": [1304, 1311], "kinetic_energy_percent": {"H": 83, "C": 12}}, {"branches": 2, "range_cm-1": [1352, 1359], "kinetic_energy_percent": {"H": 88}}, {"branches": 2, "range_cm-1": [1390, 1395], "kinetic_energy_percent": {"H": 74, "C": 23}}, {"branches": 4, "range_cm-1": [1458, 1467], "kinetic_energy_percent": {"H": 79, "C": 18}}, {"branches": 2, "range_cm-1": [1491, 1497], "kinetic_energy_percent": {"H": 93}}, {"branches": 2, "range_cm-1": [1503, 1518], "kinetic_energy_percent": {"H": 86, "N": 12}}, {"branches": 2, "range_cm-1": [1594, 1614], "kinetic_energy_percent": {"H": 97}}, {"branches": 2, "range_cm-1": [1659, 1664], "kinetic_energy_percent": {"H": 97}}, {"branches": 2, "range_cm-1": [2996, 2997], "kinetic_energy_percent": {"H": 94}}, {"branches": 2, "range_cm-1": [3057, 3058], "kinetic_energy_percent": {"H": 91}}, {"branches": 2, "range_cm-1": [3070, 3071], "kinetic_energy_percent": {"H": 94}}, {"branches": 2, "range_cm-1": [3129, 3129], "kinetic_energy_percent": {"H": 90}}, {"branches": 2, "range_cm-1": [3223, 3237], "kinetic_energy_percent": {"H": 97}}, {"branches": 2, "range_cm-1": [3252, 3263], "kinetic_energy_percent": {"H": 91}}, {"branches": 2, "range_cm-1": [3333, 3347], "kinetic_energy_percent": {"H": 92}}, {"branches": 2, "range_cm-1": [3511, 3533], "kinetic_energy_percent": {"H": 94}}], "zero_point_energy_meV_per_atom": 198.3, "vibrational_free_energy_meV_per_atom": {"50 K": 198, "100 K": 195, "200 K": 184, "298 K": 167, "600 K": 94, "1000 K": -42}, "vibrational_entropy_J_per_K_mol_atoms": {"50 K": 3.2, "100 K": 7.5, "200 K": 13.8, "298 K": 18.3, "600 K": 28.0, "1000 K": 37.1}, "isochoric_heat_capacity_J_per_K_mol_atoms": {"50 K": 4.7, "100 K": 7.8, "200 K": 10.3, "298 K": 12.0, "600 K": 16.2, "1000 K": 19.5}, "isochoric_specific_heat_at_298_K_J_per_g_K": 0.524, "mean_on_site_force_constant_N_per_m": {"N": 982, "H": 246, "Cu": 97, "C": 835, "O": 497, "Br": 62}, "rms_displacement_along_one_axis_at_298_K_Å": null, "rms_displacement_along_one_axis_at_0_K_Å": null, "rms_displacement_by_axis_at_298_K_Å": null}, "ground_state": {"method": "r²SCAN+rVV10", "program": "dft", "energy_above_hull_meV_per_atom": 91, "magnetic_order": "antiferromagnetic"}, "notes_on_the_results": {"notes": ["The zone's boundary is listed only where a wave doubles the cell. The softest mode there has 64% of its kinetic energy on Br and 20% on Cu.", "A mode at Γ or on the zone's boundary is too soft, beside the calculation's noise, to be sure of its frequency or that it's real, so the displacements are unsettled and may be far off, and the sums at 50 to 200 K are less sure than the rest.", "The forces are those of its calculated antiferromagnetic order at 0 K."]}, "run_times": {"this_property": ["r²SCAN+rVV10 single point, 433 runs (spin-polarised): from 50 s (64 atoms, 96 k-points) to 10 min (128 atoms, 48 k-points) on 16 vCPUs, summing to 24 h.", "PBEsol+U single point, 3 runs (64 atoms, spin-polarised): from 12 s (12 k-points) to 67 s (4×4×4 k-mesh) on 16 vCPUs (Intel Xeon), summing to 99 s.", "PBEsol+U search for the lowest filling of the orbitals (64 atoms, 4 k-points, spin-polarised, light settings): 1.9 min on 4 vCPUs (Intel Xeon).", "PBEsol+U relaxation, 2 runs (64 atoms, spin-polarised): 71 s (48 k-points, 2 steps) and 3.5 min (36 k-points, 12 steps) on 16 vCPUs (Intel Xeon).", "PBEsol+U single point with band energies, 2 runs (64 atoms, 48 k-points, spin-polarised): 58 s (bands at 60 k-points) and 3.6 min (bands at 125 k-points) on 16 vCPUs.", "PBEsol+U DFPT permittivity and Born charges with their ground state (64 atoms, 48 k-points, 288-point k-mesh for the field's response in a reduced basis, spin-polarised): 28 min on 32 vCPUs (Intel Xeon).", "phonopy, phonon spectrum and thermal properties from given force constants (32 atoms): 19 s on 4 vCPUs (AMD EPYC).", "phonopy, phonon density of states from given force constants (32 atoms): 8 s on 4 vCPUs (AMD EPYC).", "phonopy, phonon dispersion from given force constants (32 atoms): 2 s on 4 vCPUs (AMD EPYC).", "Together these used 395 vCPU-hours."]}}